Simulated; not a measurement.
{"material": "amorphous As₂₂Ge₂₁Se₅₁S₆", "family": "infrared chalcogenide glasses", "design": {"base": "Se", "second": "Ge", "second_percent": 21, "third": "As", "third_percent": 22, "fourth": "S", "fourth_percent": 6}, "nominal_atomic_percent": {"As": 22.0, "Ge": 21.0, "S": 6.0, "Se": 51.0}, "method": "One cell of this glass, which learned potentials quenched from the melt and DFT then relaxed. One cell's values scatter about the glass's. The melts were cooled under a load, which was chosen to bring six trial glasses near their measured densities. So fast a quench leaves more disorder than a real glass has, and the composition may really crystallise or unmix. VASP then calculated the cells in r²SCAN+rVV10 at one k-point, without spin. A cell counts as relaxed if no force is over 0.15 eV/Å. A learned potential proposes how the ions follow a strain or a field, and directions in which it slides are pinned. That can leave one cell's modulus a fifth too high. The moduli are Voigt's averages, an upper bound. Neighbours are counted within 0.4 Å of the sum of their covalent radii but not across four-membered rings, and their means are over the atoms. The mean bond length averages each kind of bond's median. The formation energy is from the elements' crystals and molecules, whose runs had their own cutoff and k-meshes, with no correction. The electrons' responses are plain r²SCAN's. The spectrum is of independent electrons on a finer mesh, with the empty bands raised by HSE06's shift. Tauc's line is fitted where α is 100,000 to 400,000 per cm. The index is at 1550 nm, from that spectrum alone. The index leaves out the defects' absorption, below the Tauc gap or under 0.25 eV in r²SCAN. A nearly gapless cell's index can be a fifth from the others'.", "check_against_measurements": {"summary": "Against measurements on chalcogenide films and glasses, this method's mean error, and its root-mean-square error in a change, were: density 3% low and 4% (32 cases, and 1 with no value); Young's modulus 14% low and 20% (32 cases); index 7% high and 11% (18 cases); dielectric constant κ 4% high and 24% (8 cases, and 2 with no value); Tauc gap 22% low and 29% (27 cases). Over amorphous materials of all sorts, they were 1% high and 2% for 50 bond lengths, and 1% high and 13% for 53 coordination numbers. Between like materials the Tauc gap did no better than predicting no change. There were too few cases to judge dielectric constant κ. No formation energy or thermal conductivity was compared.", "properties": {"density": {"bar": "met", "least_change_taken_as_resolved": "10%"}, "Young's modulus": {"bar": "missed, with an error in a change of 20%, against a bar of 13% and 44% for predicting no change", "least_change_taken_as_resolved": "22%"}, "refractive index": {"bar": "missed, with an error in a change of 11%, against a bar of 3.5% and 22% for predicting no change", "least_change_taken_as_resolved": "13%"}, "mean bond length": {"bar": "missed, with an error in a change of 2.7% among films, against a bar of 2% and 22% for predicting no change", "least_change_taken_as_resolved": "4%"}, "mean coordination number": {"bar": "missed, with an error in a change of 13% (15% among films), against a bar of 10% and 69% for predicting no change", "least_change_taken_as_resolved": "17%"}}, "failed": {"Tauc gap, between like materials": "an error in a change of 29%, against a bar of 9% and 24% for predicting no change"}}, "atoms_in_the_cell": {"As": 22, "Ge": 21, "S": 6, "Se": 51}, "density_g_per_cm3": 4.166, "youngs_modulus_gpa": 15.148, "mean_coordination": 2.66, "mean_bond_length_angstrom": 2.397, "formation_energy_ev_per_atom": -0.133, "static_dielectric_constant": 9.55, "refractive_index": 2.625, "tauc_gap_ev": 1.688, "bulk_modulus_gpa": 11.762, "shear_modulus_gpa": 5.893, "electronic_dielectric_constant": 6.616, "hse06_gap_between_levels_at_gamma_ev": 1.431, "failures": [], "structure_from_the_learned_potential": {"cubic_cell_side_angstrom": 14.307, "positions_angstrom": {"As": [[4.862, 0.554, 9.344], [13.496, 11.943, 2.25], [6.885, 4.391, 0.124], [12.42, 3.89, 13.69], [1.678, 14.036, 11.258], [4.86, 13.692, 6.157], [12.031, 0.822, 7.941], [7.234, 4.129, 7.43], [7.441, 1.898, 4.572], [6.458, 10.328, 6.799], [5.234, 2.617, 13.739], [4.076, 4.524, 12.674], [11.361, 11.269, 1.161], [13.589, 13.363, 8.724], [5.078, 1.664, 5.286], [4.982, 5.176, 4.096], [7.54, 10.528, 13.873], [10.742, 10.788, 3.524], [13.722, 12.732, 6.256], [1.491, 1.683, 12.776], [9.751, 4.647, 7.549], [14.113, 3.037, 2.607]], "Ge": [[10.332, 1.0, 11.16], [0.586, 7.822, 9.11], [14.159, 9.436, 6.462], [2.502, 5.864, 6.802], [0.471, 9.994, 13.685], [5.113, 12.424, 4.1], [9.215, 9.571, 11.074], [13.679, 9.516, 2.79], [7.078, 13.663, 7.152], [8.095, 11.849, 1.621], [7.771, 7.451, 8.5], [6.919, 2.444, 11.974], [9.984, 3.424, 1.991], [11.126, 5.286, 4.095], [4.644, 7.032, 1.009], [13.467, 2.163, 12.256], [0.081, 5.698, 5.907], [4.202, 9.547, 13.666], [12.117, 8.912, 11.292], [2.321, 0.362, 3.429], [1.431, 2.899, 5.705]], "S": [[6.629, 13.45, 9.331], [11.738, 8.757, 3.618], [6.197, 5.879, 8.353], [12.457, 10.815, 6.431], [13.78, 3.633, 6.555], [1.549, 0.708, 5.553]], "Se": [[13.388, 5.994, 3.769], [13.207, 7.306, 7.376], [13.139, 10.818, 12.184], [10.742, 3.344, 10.833], [5.427, 11.52, 13.299], [1.831, 3.958, 3.635], [3.578, 9.084, 1.594], [9.689, 6.27, 9.267], [0.863, 12.0, 0.547], [4.101, 14.046, 11.452], [10.242, 6.416, 5.942], [8.347, 11.794, 6.525], [2.523, 6.517, 9.101], [2.203, 3.586, 11.508], [8.078, 4.485, 12.308], [10.293, 7.978, 12.5], [14.123, 8.219, 0.813], [3.126, 3.628, 7.174], [10.732, 2.957, 4.224], [10.929, 9.866, 9.459], [1.203, 0.491, 9.01], [7.791, 2.654, 1.523], [0.133, 4.36, 0.657], [4.354, 1.527, 3.004], [2.806, 12.37, 3.417], [7.307, 4.44, 4.939], [1.16, 10.012, 8.385], [5.418, 10.141, 4.59], [5.935, 2.676, 9.842], [13.704, 7.159, 11.041], [12.97, 3.017, 10.07], [10.019, 13.253, 1.386], [7.094, 9.0, 10.157], [8.907, 11.606, 12.223], [8.381, 0.631, 12.467], [3.261, 5.141, 0.623], [4.102, 6.973, 5.436], [6.482, 13.422, 2.401], [11.704, 13.946, 5.833], [10.124, 14.143, 9.108], [5.616, 7.66, 13.256], [7.889, 8.458, 6.331], [1.093, 9.11, 4.486], [6.258, 6.674, 2.758], [11.366, 2.128, 0.59], [8.549, 9.993, 3.061], [10.231, 5.782, 1.945], [8.481, 1.24, 6.626], [0.667, 0.856, 1.844], [2.309, 9.584, 12.225], [12.255, 0.101, 12.272]]}}, "structure_relaxed_by_dft": {"cubic_cell_side_angstrom": 14.337, "positions_angstrom": {"As": [[4.795, 0.419, 9.368], [13.54, 11.966, 2.341], [6.811, 4.14, 0.216], [12.434, 3.921, 13.71], [1.541, 14.074, 11.223], [4.858, 13.72, 6.22], [11.993, 0.881, 7.837], [7.451, 4.163, 7.473], [7.422, 1.9, 4.603], [6.511, 10.339, 6.832], [5.132, 2.487, 13.667], [4.05, 4.505, 12.704], [11.422, 11.277, 1.214], [13.611, 13.488, 8.638], [5.057, 1.673, 5.36], [4.927, 5.301, 4.372], [7.592, 10.532, 14.061], [10.833, 10.797, 3.586], [13.782, 12.775, 6.205], [1.435, 1.687, 12.781], [9.979, 4.787, 7.381], [14.03, 3.31, 2.595]], "Ge": [[10.288, 1.007, 11.112], [0.715, 7.899, 9.199], [14.281, 9.423, 6.521], [2.417, 5.953, 6.984], [0.507, 10.098, 13.779], [5.102, 12.429, 4.177], [9.307, 9.608, 11.184], [13.792, 9.52, 2.817], [7.081, 13.701, 7.208], [8.138, 11.881, 1.76], [7.963, 7.495, 8.543], [6.844, 2.403, 11.901], [9.803, 3.245, 1.899], [10.957, 5.28, 3.752], [4.603, 6.991, 1.096], [13.424, 2.168, 12.219], [0.217, 5.958, 5.4], [4.204, 9.567, 13.798], [12.236, 8.974, 11.377], [2.256, 0.388, 3.492], [1.405, 3.025, 5.746]], "S": [[6.605, 13.408, 9.393], [11.845, 8.749, 3.635], [6.45, 5.835, 8.53], [12.588, 10.831, 6.456], [13.816, 3.88, 6.388], [1.546, 0.805, 5.619]], "Se": [[13.058, 5.79, 2.93], [13.446, 7.355, 7.456], [13.205, 10.915, 12.265], [10.696, 3.351, 10.766], [5.471, 11.532, 13.527], [1.78, 4.097, 3.622], [3.52, 9.048, 1.674], [10.002, 6.404, 9.11], [0.863, 12.115, 0.621], [3.969, 13.876, 11.428], [10.342, 6.494, 5.695], [8.368, 11.851, 6.544], [2.65, 6.598, 9.331], [2.148, 3.624, 11.54], [7.961, 4.442, 12.394], [10.403, 7.999, 12.569], [14.161, 8.267, 0.804], [3.163, 3.675, 7.19], [10.605, 2.951, 4.145], [11.009, 9.974, 9.575], [1.211, 0.558, 8.991], [7.717, 2.241, 1.38], [0.293, 4.151, 0.419], [4.301, 1.555, 3.081], [2.791, 12.406, 3.568], [7.319, 4.458, 4.984], [1.335, 10.074, 8.355], [5.471, 10.146, 4.619], [5.792, 2.596, 9.796], [13.858, 7.272, 11.172], [12.925, 3.022, 10.018], [10.066, 13.272, 1.529], [7.218, 9.023, 10.213], [8.932, 11.613, 12.388], [8.318, 0.601, 12.394], [3.337, 5.02, 0.674], [4.351, 7.015, 5.845], [6.475, 13.436, 2.477], [11.734, 13.949, 5.773], [10.151, 14.142, 9.077], [5.593, 7.656, 13.382], [7.981, 8.479, 6.37], [1.166, 9.096, 4.489], [6.209, 6.638, 2.822], [11.411, 2.122, 0.559], [8.629, 9.972, 3.127], [9.602, 5.584, 1.768], [8.491, 1.232, 6.648], [0.666, 0.865, 1.914], [2.375, 9.795, 12.313], [12.207, 0.094, 12.233]]}}, "run_times": ["melt and quench on a learned NEP in LAMMPS, and an anneal on PET-MAD-S 1.6, 6 runs (100 atoms): 971 to 1,393 s each on 4 vCPUs (AMD EPYC).", "r²SCAN+rVV10 relaxation in VASP, 6 runs (100 atoms): 366 to 2,819 s each on 16 vCPUs (AMD EPYC, Intel Xeon).", "r²SCAN response to a field in VASP, 4 runs (100 atoms): 2,347 to 2,617 s each on 16 vCPUs (AMD EPYC, Intel Xeon).", "r²SCAN+rVV10 force constants in VASP, 4 runs (100 atoms): 588 to 1,333 s each on 16 vCPUs (AMD EPYC).", "r²SCAN+rVV10 elastic constants in VASP, 6 runs (100 atoms): 796 to 1,674 s each on 16 vCPUs (AMD EPYC).", "HSE06 levels in VASP, 4 runs (100 atoms): 216 to 333 s each on 16 vCPUs (AMD EPYC).", "r²SCAN optical spectrum in VASP, 4 runs (100 atoms): 454 to 892 s each on 16 vCPUs (AMD EPYC, Intel Xeon)."]}